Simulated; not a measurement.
{"series": "GaN with 12 X on cation sites and 12 Sn on cation sites, in a cell of 48 formula units, stress-free", "what_changes": "the element X", "about": "These values are gathered from the members' own records, and the series may have further members that aren't given here. A pair of members is compared in the methods that have both. The methods disagree on it if two put it in opposite orders, each by more than any stated margin, and it's otherwise too close to tell if one is within that margin. Signs are counted likewise. A percentage is null where the mean size is within the margin. Agreement between methods doesn't show that they're right.", "quantities": [{"quantity": "the rock salt phase's energy over the wurtzite phase's, in meV per formula unit", "methods_and_checks": ["DFT, from structures that the learned potential PET-MAD proposed. Each semilocal functional has its own relaxations, and any other method is a single point on those of r²SCAN+rVV10. Rock salt's cations are always quasi-random. The nearest checks against measurements follow, for r²SCAN+rVV10. The dopant's share past which rock salt is lower than wurtzite, against where it first appears in films: 33% off on 4 values (mark 25%). This missed our marks. It's 49% against 35 to 40% in AlScN, 37% against 58% in ZnMgO, and 19% against 30% in AlCrN."], "members": [{"member": "Be", "note": "No value, as the rock salt phase distorted past our own limit of 0.40 Å rms."}, {"member": "Mg", "r²SCAN+rVV10": 392.3, "r²SCAN": 445.4, "PBEsol": 379.6, "LDA": 379.2, "HSE06": 461.4}, {"member": "Ca", "r²SCAN+rVV10": 242.8, "r²SCAN": 288.6, "PBEsol": 236.0, "LDA": 225.9, "HSE06": 320.1}, {"member": "Sr", "note": "No value, as the rock salt phase distorted past our own limit of 0.40 Å rms."}, {"member": "Zn", "r²SCAN+rVV10": 583.3, "r²SCAN": 627.4, "PBEsol": 575.3, "LDA": 590.1, "HSE06": 650.6}], "agreement": {"margin": 2.0, "all methods": {"on_each_member's_sign": {"agree": 3, "disagree": 0}, "on_each_pair's_order": {"agree": 3, "disagree": 0}}, "r²SCAN against r²SCAN+rVV10": {"on_each_member's_sign": {"agree": 3, "disagree": 0}, "on_each_pair's_order": {"agree": 3, "disagree": 0}, "mean_difference": 47.7, "mean_absolute_difference_as_percent_of_the_mean_size": 11.7, "mean_absolute_difference_in_changes_between_members_as_percent_of_their_mean_size": 2.6}, "PBEsol against r²SCAN+rVV10": {"on_each_member's_sign": {"agree": 3, "disagree": 0}, "on_each_pair's_order": {"agree": 3, "disagree": 0}, "mean_difference": -9.17, "mean_absolute_difference_as_percent_of_the_mean_size": 2.3, "mean_absolute_difference_in_changes_between_members_as_percent_of_their_mean_size": 1.7}, "LDA against r²SCAN+rVV10": {"on_each_member's_sign": {"agree": 3, "disagree": 0}, "on_each_pair's_order": {"agree": 3, "disagree": 0}, "mean_difference": -7.73, "mean_absolute_difference_as_percent_of_the_mean_size": 3.0, "mean_absolute_difference_in_changes_between_members_as_percent_of_their_mean_size": 7.0}, "HSE06 against r²SCAN+rVV10": {"on_each_member's_sign": {"agree": 3, "disagree": 0}, "on_each_pair's_order": {"agree": 3, "disagree": 0}, "mean_difference": 71.2, "mean_absolute_difference_as_percent_of_the_mean_size": 17.5, "mean_absolute_difference_in_changes_between_members_as_percent_of_their_mean_size": 2.9}}}, {"quantity": "the wurtzite phase's gap, in eV", "methods_and_checks": ["DFT, from structures that the learned potential PET-MAD proposed. Each semilocal functional has its own relaxations, and any other method is a single point on those of r²SCAN+rVV10. The gap counts a defect's level. The nearest checks against measurements follow. The HSE06 gap, against AlScN, AlBN, AlYN and ZnMgO films: 12% off on 13 values (mark 10%); the changes are 39% off; 7 of 8 go the right way. This missed our marks."], "members": [{"member": "Be", "r²SCAN+rVV10": 1.45, "r²SCAN": 1.46, "PBEsol": 1.02, "LDA": 1.13, "HSE06": 2.25}, {"member": "Mg", "r²SCAN+rVV10": 0.85, "r²SCAN": 0.86, "PBEsol": 0.46, "LDA": 0.59, "HSE06": 1.64}, {"member": "Ca", "r²SCAN+rVV10": 0.36, "r²SCAN": 0.36, "PBEsol": 0.11, "LDA": 0.18, "HSE06": 1.1}, {"member": "Sr", "note": "Its own record lists a doubt. In r²SCAN+rVV10 the wurtzite phase has almost no gap, for which the run's four k-points are few.", "r²SCAN+rVV10": 0.03, "r²SCAN": 0.04, "PBEsol": 0.0, "LDA": 0.01, "HSE06": 0.65}, {"member": "Zn", "r²SCAN+rVV10": 0.35, "r²SCAN": 0.36, "PBEsol": 0.04, "LDA": 0.13, "HSE06": 1.19}], "agreement": {"margin": 0.03, "all methods": {"on_each_member's_sign": {"agree": 4, "disagree": 0, "too_close_to_tell": 1}, "on_each_pair's_order": {"agree": 9, "disagree": 1}}, "r²SCAN against r²SCAN+rVV10": {"on_each_member's_sign": {"agree": 4, "disagree": 0, "too_close_to_tell": 1}, "on_each_pair's_order": {"agree": 9, "disagree": 0, "too_close_to_tell": 1}, "mean_difference": 0.008, "mean_absolute_difference_as_percent_of_the_mean_size": 1.3, "mean_absolute_difference_in_changes_between_members_as_percent_of_their_mean_size": 0.6}, "PBEsol against r²SCAN+rVV10": {"on_each_member's_sign": {"agree": 4, "disagree": 0, "too_close_to_tell": 1}, "on_each_pair's_order": {"agree": 9, "disagree": 0, "too_close_to_tell": 1}, "mean_difference": -0.282, "mean_absolute_difference_as_percent_of_the_mean_size": 46.4, "mean_absolute_difference_in_changes_between_members_as_percent_of_their_mean_size": 28.1}, "LDA against r²SCAN+rVV10": {"on_each_member's_sign": {"agree": 4, "disagree": 0, "too_close_to_tell": 1}, "on_each_pair's_order": {"agree": 9, "disagree": 0, "too_close_to_tell": 1}, "mean_difference": -0.2, "mean_absolute_difference_as_percent_of_the_mean_size": 32.9, "mean_absolute_difference_in_changes_between_members_as_percent_of_their_mean_size": 20.4}, "HSE06 against r²SCAN+rVV10": {"on_each_member's_sign": {"agree": 4, "disagree": 0, "too_close_to_tell": 1}, "on_each_pair's_order": {"agree": 9, "disagree": 0, "too_close_to_tell": 1}, "mean_difference": 0.758, "mean_absolute_difference_as_percent_of_the_mean_size": 124.7, "mean_absolute_difference_in_changes_between_members_as_percent_of_their_mean_size": 15.0}}}, {"quantity": "the barrier to uniform reversal by the layered hexagonal structure, in meV per formula unit", "methods_and_checks": ["DFT, from structures that the learned potential PET-MAD proposed. Each semilocal functional has its own relaxations, and any other method is a single point on those of r²SCAN+rVV10. A barrier is its top over the starting state, so it leaves out the larger climb from any lower structure on the way. Barriers have no measured values. The nearest checks against measurements follow, for r²SCAN+rVV10. The steepest slope of a uniform reversal's energy against its polarisation, in stress-free cells, against alloy films' coercive fields: 4.0 times as large on 9 values (mark 50%). This missed our marks. In clamped AlScN it's 6 times. Films switch by nuclei and moving walls. That slope's relative changes, against those of coercive fields: the changes are 39% off; 12 of 14 go the right way. This met our marks."], "members": [{"member": "Be", "r²SCAN+rVV10": 354.1, "r²SCAN": 352.5, "PBEsol": 342.7, "LDA": 356.6, "HSE06": 354.0}, {"member": "Mg", "r²SCAN+rVV10": 281.0, "r²SCAN": 290.4, "PBEsol": 268.9, "LDA": 276.0, "HSE06": 292.8}, {"member": "Ca", "r²SCAN+rVV10": 230.8, "r²SCAN": 242.3, "PBEsol": 213.9, "LDA": 213.8, "HSE06": 250.3}, {"member": "Sr", "note": "Its own record lists a doubt. In r²SCAN+rVV10 the wurtzite phase has almost no gap, for which the run's four k-points are few. In the top of the route by the layered hexagonal structure the DFT code warned of no_initial_moments. In r²SCAN+rVV10 the top of the route by the layered hexagonal structure has almost no gap, for which the run's four k-points are few.", "r²SCAN+rVV10": 277.4, "r²SCAN": 280.9, "PBEsol": 255.0, "LDA": 263.3, "HSE06": 289.4}, {"member": "Zn", "r²SCAN+rVV10": 348.5, "r²SCAN": 354.3, "PBEsol": 334.7, "LDA": 349.0, "HSE06": 354.4}], "agreement": {"margin": 2.0, "all methods": {"on_each_member's_sign": {"agree": 5, "disagree": 0}, "on_each_pair's_order": {"agree": 9, "disagree": 0, "too_close_to_tell": 1}}, "r²SCAN against r²SCAN+rVV10": {"on_each_member's_sign": {"agree": 5, "disagree": 0}, "on_each_pair's_order": {"agree": 9, "disagree": 0, "too_close_to_tell": 1}, "mean_difference": 5.72, "mean_absolute_difference_as_percent_of_the_mean_size": 2.1, "mean_absolute_difference_in_changes_between_members_as_percent_of_their_mean_size": 10.1}, "PBEsol against r²SCAN+rVV10": {"on_each_member's_sign": {"agree": 5, "disagree": 0}, "on_each_pair's_order": {"agree": 10, "disagree": 0}, "mean_difference": -15.3, "mean_absolute_difference_as_percent_of_the_mean_size": 5.1, "mean_absolute_difference_in_changes_between_members_as_percent_of_their_mean_size": 8.4}, "LDA against r²SCAN+rVV10": {"on_each_member's_sign": {"agree": 5, "disagree": 0}, "on_each_pair's_order": {"agree": 10, "disagree": 0}, "mean_difference": -6.62, "mean_absolute_difference_as_percent_of_the_mean_size": 2.6, "mean_absolute_difference_in_changes_between_members_as_percent_of_their_mean_size": 16.9}, "HSE06 against r²SCAN+rVV10": {"on_each_member's_sign": {"agree": 5, "disagree": 0}, "on_each_pair's_order": {"agree": 9, "disagree": 0, "too_close_to_tell": 1}, "mean_difference": 9.82, "mean_absolute_difference_as_percent_of_the_mean_size": 3.3, "mean_absolute_difference_in_changes_between_members_as_percent_of_their_mean_size": 14.3}}}, {"quantity": "the barrier on the lowest free path found, in meV per formula unit", "methods_and_checks": ["DFT, from structures that the learned potential PET-MAD proposed. Each semilocal functional has its own relaxations, and any other method is a single point on those of r²SCAN+rVV10. A barrier is its top over the starting state, so it leaves out the larger climb from any lower structure on the way. On a free path the rows of atoms needn't reverse in step, so its barrier depends on the cell's size. The main method is r²SCAN+rVV10. The other methods have only the saddle that is highest in the main one. Barriers have no measured values. The nearest checks against measurements follow, for r²SCAN+rVV10. The steepest slope of a uniform reversal's energy against its polarisation, in stress-free cells, against alloy films' coercive fields: 4.0 times as large on 9 values (mark 50%). This missed our marks. In clamped AlScN it's 6 times. Films switch by nuclei and moving walls. That slope's relative changes, against those of coercive fields: the changes are 39% off; 12 of 14 go the right way. This met our marks."], "members": [{"member": "Be", "r²SCAN+rVV10": 91.6, "r²SCAN": 84.9, "PBEsol": 88.7, "LDA": 95.0, "HSE06": 82.6}, {"member": "Mg", "r²SCAN+rVV10": 93.2, "r²SCAN": 87.7, "PBEsol": 87.5, "LDA": 93.2, "HSE06": 85.1}, {"member": "Ca", "r²SCAN+rVV10": 66.7, "r²SCAN": 64.3, "PBEsol": 63.9, "LDA": 66.4, "HSE06": 62.8}, {"member": "Sr", "note": "Its own record lists a doubt. In r²SCAN+rVV10 the wurtzite phase has almost no gap, for which the run's four k-points are few.", "r²SCAN+rVV10": 41.2, "r²SCAN": 37.3, "PBEsol": 42.6, "LDA": 47.0, "HSE06": 35.0}, {"member": "Zn", "r²SCAN+rVV10": 105.2, "r²SCAN": 98.7, "PBEsol": 98.6, "LDA": 105.9, "HSE06": 94.7}], "agreement": {"margin": 2.0, "all methods": {"on_each_member's_sign": {"agree": 5, "disagree": 0}, "on_each_pair's_order": {"agree": 9, "disagree": 0, "too_close_to_tell": 1}}, "r²SCAN against r²SCAN+rVV10": {"on_each_member's_sign": {"agree": 5, "disagree": 0}, "on_each_pair's_order": {"agree": 9, "disagree": 0, "too_close_to_tell": 1}, "mean_difference": -5.0, "mean_absolute_difference_as_percent_of_the_mean_size": 6.3, "mean_absolute_difference_in_changes_between_members_as_percent_of_their_mean_size": 7.2}, "PBEsol against r²SCAN+rVV10": {"on_each_member's_sign": {"agree": 5, "disagree": 0}, "on_each_pair's_order": {"agree": 9, "disagree": 0, "too_close_to_tell": 1}, "mean_difference": -3.32, "mean_absolute_difference_as_percent_of_the_mean_size": 4.9, "mean_absolute_difference_in_changes_between_members_as_percent_of_their_mean_size": 12.2}, "LDA against r²SCAN+rVV10": {"on_each_member's_sign": {"agree": 5, "disagree": 0}, "on_each_pair's_order": {"agree": 9, "disagree": 0, "too_close_to_tell": 1}, "mean_difference": 1.92, "mean_absolute_difference_as_percent_of_the_mean_size": 2.6, "mean_absolute_difference_in_changes_between_members_as_percent_of_their_mean_size": 10.1}, "HSE06 against r²SCAN+rVV10": {"on_each_member's_sign": {"agree": 5, "disagree": 0}, "on_each_pair's_order": {"agree": 9, "disagree": 0, "too_close_to_tell": 1}, "mean_difference": -7.54, "mean_absolute_difference_as_percent_of_the_mean_size": 9.5, "mean_absolute_difference_in_changes_between_members_as_percent_of_their_mean_size": 10.4}}}, {"quantity": "the polarisation that reverses by the layered hexagonal structure, in μC/cm²", "methods_and_checks": ["DFT, from structures that the learned potential PET-MAD proposed. Each semilocal functional has its own relaxations, and any other method is a single point on those of r²SCAN+rVV10. The nearest checks against measurements follow, for r²SCAN+rVV10. The polarisation, against the remanent one of AlScN, AlBN, AlYN, AlGdN, GaScN and ZnMgO films: 7% off on 15 values (mark 10%); the changes are 37% off; 6 of 6 go the right way. This met our marks."], "members": [{"member": "Be", "r²SCAN+rVV10": 132.5, "r²SCAN": 131.8, "PBEsol": 132.7, "LDA": 135.2}, {"member": "Mg", "r²SCAN+rVV10": 121.5, "r²SCAN": 121.0, "PBEsol": 121.1, "LDA": 123.5}, {"member": "Ca", "r²SCAN+rVV10": 109.3, "r²SCAN": 108.8}, {"member": "Sr", "note": "No value, for a reason that its own record gives."}, {"member": "Zn", "r²SCAN+rVV10": 125.8, "r²SCAN": 125.1}], "agreement": {"margin": 0.3, "all methods": {"on_each_member's_sign": {"agree": 4, "disagree": 0}, "on_each_pair's_order": {"agree": 6, "disagree": 0}}, "r²SCAN against r²SCAN+rVV10": {"on_each_member's_sign": {"agree": 4, "disagree": 0}, "on_each_pair's_order": {"agree": 6, "disagree": 0}, "mean_difference": -0.6, "mean_absolute_difference_as_percent_of_the_mean_size": 0.5, "mean_absolute_difference_in_changes_between_members_as_percent_of_their_mean_size": 1.1}, "PBEsol against r²SCAN+rVV10": {"on_each_member's_sign": {"agree": 2, "disagree": 0}, "on_each_pair's_order": {"agree": 1, "disagree": 0}, "mean_difference": -0.1, "mean_absolute_difference_as_percent_of_the_mean_size": 0.2, "mean_absolute_difference_in_changes_between_members_as_percent_of_their_mean_size": 5.5}, "LDA against r²SCAN+rVV10": {"on_each_member's_sign": {"agree": 2, "disagree": 0}, "on_each_pair's_order": {"agree": 1, "disagree": 0}, "mean_difference": 2.35, "mean_absolute_difference_as_percent_of_the_mean_size": 1.9, "mean_absolute_difference_in_changes_between_members_as_percent_of_their_mean_size": 6.4}}}]}